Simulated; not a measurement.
{"formula": "SrMg2As2", "space_group": "P-3m1", "property": "surface energy and band edges", "of": {"face": "(0 0 0 1)", "termination": "Mg, with As at 0.81 Å beneath it as cut"}, "method": {"name": "r²SCAN+rVV10 on a slab, with HSE06 for the band edges that are marked so", "program": "dft", "known_error": "In our tests on ten faces, ionisation energies were on average 0.4 eV off in HSE06 and 0.8 in r²SCAN, and up to 1.1 and 1.7 too low (MgO), and seven faces' affinities 0.3 and 0.4 eV off on average, and up to 0.9 and 1.2; the surface energy is untested."}, "notes": ["The cut breaks 11.9 Mg–As (2.71 Å) bonds per nm², for the two new faces together.", "The slab is bare and stoichiometric. A learned potential (PET-OMat) chose its cut and starting positions, from which r²SCAN+rVV10 relaxed it, with its middle held. A reconstruction may have been missed.", "The remaining notes are on the crystal's structure and ground state.", "The gap in r²SCAN+rVV10 is typically 20 to 30% too narrow, by our tests."], "values": {"surface_energy_J_per_m2": 0.82, "ionisation_energy_eV": 4.0, "electron_affinity_eV": 2.3, "ionisation_energy_hse06_eV": 4.12, "electron_affinity_hse06_eV": 2.16, "gap_at_face_eV": 1.7, "tensile_surface_stress_averaged_over_directions_N_per_m": 0.8, "outer_atoms_move_out_from_slab_middle_A": {"Mg": -0.15}}, "structure": {"cell": {"a": 4.401, "c": 7.385}, "sites": [["Sr", "1a", 0, 0, 0], ["Mg", "2d", "1/3", "2/3", 0.3715], ["As", "2d", "1/3", "2/3", 0.738]], "relaxed_in": "r²SCAN+rVV10", "starting_structure": "a calculated one from the Materials Project", "slab": {"atoms": 15, "thickness_A": 22.2, "surface_cell": {"a": 4.4, "b": 4.4, "gamma": 120.0}}}, "ground_state": {"method": "r²SCAN+rVV10", "program": "dft", "energy_above_hull_meV_per_atom": 0, "magnetic_order": "none"}, "run_times": {"this_property": ["The learned potential PET-OMat, first guess at the structure, which DFT may not use (5 atoms): 8 s on 4 vCPUs (AMD EPYC).", "The learned potential PET-OMat, screening and relaxations of candidate slabs, 3 runs (at most 128 atoms): from 23 s (1 face) to 2.1 min (12 faces) on 16 vCPUs (AMD EPYC), summing to 3.3 min.", "r²SCAN+rVV10 relaxation in a fixed cell, 2 runs (cell with vacuum, 4 steps): 9 s (10 atoms, 16 k-points) and 48 s (25 atoms, 8 k-points) on 4 vCPUs.", "r²SCAN+rVV10 single point, 4 runs: from 4 s (10 atoms, 25 k-points, cell with vacuum) to 40 s (25 atoms, 15 k-points, cell with vacuum) on 4 vCPUs, summing to 55 s.", "r²SCAN+rVV10 relaxation in a fixed cell, 5 runs (cell with vacuum): from 22 s (40 atoms, 8 k-points, 2 steps) to 2.7 min (80 atoms, 4 k-points, 4 steps) on 16 vCPUs, summing to 4.7 min.", "r²SCAN+rVV10 relaxation in a fixed cell (15 atoms, 16 k-points, cell with vacuum, 2 steps): 16 s on 4 vCPUs (Intel Xeon).", "r²SCAN+rVV10 single point, 5 runs (cell with vacuum): from 17 s (35 atoms, 15 k-points) to 63 s (80 atoms, 6 k-points) on 16 vCPUs, summing to 2.8 min.", "r²SCAN+rVV10 single point, 7 runs: from 7 s (10 atoms, 60 k-points) to 78 s (60 atoms, 6 k-points, cell with vacuum) on 4 vCPUs, summing to 3.3 min.", "r²SCAN+rVV10 single point with band energies, 4 runs (cell with vacuum): from 13 s (15 atoms, 25 k-points, bands at 16 k-points) to 2.8 min (80 atoms, 6 k-points, bands at 14 k-points) on 16 vCPUs, summing to 4.3 min.", "r²SCAN+rVV10 single point with band energies (5 atoms, 75 k-points, bands at 1 k-point): 5 s on 4 vCPUs (Intel Xeon).", "HSE06 single point with band energies (5 atoms, 75 k-points, bands at 4 k-points): 16 s on 16 vCPUs (AMD EPYC).", "HSE06 single point, 4 runs (cell with vacuum): from 9 s (10 atoms, 9 k-points) to 3.4 min (60 atoms, 4 k-points) on 16 vCPUs (Intel Xeon), summing to 6.4 min.", "Together these used 6.2 vCPU-hours.", "These runs were for 4 cuts of its faces together."]}}